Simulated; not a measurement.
{"formula": "Ni3Sn4", "space_group": "C2/m", "property": "dilute substitutional solute", "of": {"solute": "Al"}, "method": {"name": "r²SCAN supercell, relaxed in a fixed cell and corrected for its strain", "program": "dft", "known_error": "In pure non-magnetic metals, plain r²SCAN missed 22 measured heats of solution by 0.13 eV on average and up to 0.5, 32 changes of volume by 0.6 Å³ and up to 3.8, with transition metals' the worst, and 18 bindings with a vacancy by 0.07 eV and up to 0.2, and all three heats at saturation were 0.3 to 0.7 eV too high; no compound was checked."}, "notes": ["One atom of Al took the place of one of Sn or Ni in a supercell of 56 atoms that repeats every 9.6 Å, and the atoms were relaxed in the fixed cell. Each of four unlike sites was calculated.", "No site between the atoms was calculated. Each relaxation kept its starting symmetry, so a lower form with less would have been missed. Zero-point motion and the entropy of vibrations are left out.", "An element's sites are numbered in the order in which the structure lists them.", "The values leave out spin–orbit coupling.", "The remaining notes are on the crystal's structure and ground state.", "r²SCAN puts grey tin, the reference for Sn, about 0.1 eV per atom too far below white tin, the metal (against the real difference in Mehl et al., arXiv:2010.07168). So a metal's formation energy can be about 0.1 eV too high for each Sn atom, as our fit to measured intermetallics also finds, with a wide scatter. That changes its energy above the hull only where elemental Sn is a competing phase."], "values": {"replaces": "Sn", "site": ["Sn", "4i", 0.1722, 0, 0.8126], "heat_of_solution_from_its_element_eV": -0.26, "chemical_potential_of_the_replaced_atom_for_that_heat_from_its_element_eV": 0.0, "heat_of_solution_at_saturation_eV": 0.67, "change_of_volume_Å3_per_solute_atom": -6.1}, "structure": {"cell": {"a": 12.181, "b": 4.06, "c": 5.2, "beta": 105.09}, "sites": [["Ni", "2a", 0, 0, 0], ["Ni", "4i", 0.2154, 0, 0.3362], ["Sn", "4i", 0.1722, 0, 0.8126], ["Sn", "4i", 0.4274, 0, 0.6864]], "relaxed_in": "r²SCAN", "starting_structure": "a measured one from the Crystallography Open Database"}, "ground_state": {"method": "r²SCAN", "program": "dft", "energy_above_hull_meV_per_atom": 7, "magnetic_order": "none"}, "notes_on_the_results": {"notes": ["Its heat of solution on Sn1 is −0.26 eV, counted from fcc Al (space group Fm-3m), so dissolving it gives off heat. That is for the growth of the host that favours the solute most, with a chemical potential, counted from the element at 0 K, of 0.00 eV for Sn, in equilibrium with solid NiSn. It would be −0.19 eV on Sn2, 0.18 eV on Ni2 and 0.57 eV on Ni1, in the growth that favours each. At saturation the heat on Sn1 is 0.67 eV, with chemical potentials, counted from the elements at 0 K, of −0.93 eV for Al and 0.00 eV for Sn, in equilibrium with elemental Sn and solid NiAl from the Materials Project. The higher that is, the less dissolves.", "Relaxing moves the nearest atoms: 5 Ni by 0.05 Å inwards on average. By the cell's stress and the host's bulk modulus, each atom of Al would shrink the crystal by 6.1 Å³, or 34% of a mean atom's volume. No moment was put on the solute."]}, "run_times": {"this_property": ["Choice of a supercell: 3 s on 16 vCPUs (AMD EPYC).", "r²SCAN single point, 11 runs: from 24 s (7 atoms, 1,440 k-points) to 5.0 min (56 atoms, 180 k-points) on 16 vCPUs (AMD EPYC), summing to 24 min.", "r²SCAN relaxation in a fixed cell, 8 runs (56 atoms, 18 k-points): from 43 s to 76 s (both of those: 4 steps) on 16 vCPUs (AMD EPYC), summing to 8.1 min.", "Together these used 8.4 vCPU-hours.", "Its runs, timed or not, include those on the perfect crystal, but not any shared ones behind its elements' energies and its competing phases."]}}